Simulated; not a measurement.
{"formula": "Cs2Rb2BeAs2", "space_group": "R-3m", "property": "spin–orbit splittings at the band edges", "method": {"name": "r²SCAN with spin–orbit coupling", "program": "dft", "known_error": "In our tests on 11 semiconductors with no atom heavier than tellurium, r²SCAN's split-off energies were typically 5% under the measured ones (in Carrier and Wei, arXiv:cond-mat/0403409), while its gaps are usually too narrow, and its spin splittings have had only one test against measurement (Sakano et al., arXiv:1205.3005)."}, "notes": ["The bands, and so the gap, were made self-consistent with spin–orbit coupling, with no atom moved.", "The crystal has an inversion, which with time reversal keeps every level twofold, so no band's spins are split.", "Coordinates of k are in the reciprocal axes of the conventional cell."], "caution": "The crystal's structure or ground state is in some doubt; see the notes after the results.", "values": {"r²SCAN_gap_without_the_coupling_eV": 1.16, "r²SCAN_gap_with_the_coupling_eV": 1.16, "valence_top_at": "zone-boundary point k = (0.5, 0, 0.5)", "conduction_bottom_at": "Γ", "valence_spin_splitting_meV": 0, "valence_spin_splitting_coefficient_α_eV_Å": 0, "conduction_spin_splitting_meV": 0, "conduction_spin_splitting_coefficient_α_eV_Å": 0}, "structure": {"cell": {"a": 5.933, "c": 27.562}, "sites": [["Cs", "6c", 0, 0, 0.2074], ["Rb", "6c", 0, 0, 0.3688], ["Be", "3a", 0, 0, 0], ["As", "6c", 0, 0, 0.075]], "relaxed_in": "r²SCAN+rVV10", "starting_structure": "a calculated one from the Open Quantum Materials Database"}, "ground_state": {"method": "r²SCAN+rVV10", "program": "dft", "energy_above_hull_meV_per_atom": 2, "magnetic_order": "none"}, "notes_on_the_results": {"notes": ["Without the coupling, neither edge is a threefold level that lies clear of the other bands, so no split-off energy is given.", "The remaining notes are on the crystal's structure and ground state.", "At its size, the gap in r²SCAN+rVV10 is typically 20 to 40% too narrow, by our tests, and can be under half the real one."]}, "run_times": {"this_property": ["r²SCAN single point, 2 runs (7 atoms): 4 s (32 k-points) and 11 s (196 k-points) on 4 vCPUs (AMD EPYC).", "r²SCAN single point with band energies, 2 runs (7 atoms, 32 k-points): 5 s (bands at 19 k-points) and 11 s (bands at 40 k-points) on 4 vCPUs (AMD EPYC).", "r²SCAN+SOC single point with band energies (7 atoms, 32 k-points, with a search for the band edges over many further k-points): 7 s on 16 vCPUs (AMD EPYC).", "Together these used 3.9 vCPU-minutes."]}}